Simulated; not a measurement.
{"formula": "BaSnV2O8", "space_group": "C2/m", "property": "refractive index and optical absorption", "method": {"name": "r²SCAN by independent particles, moved to HSE06's gap, without excitons, local fields, phonons or spin–orbit coupling", "program": "dft", "known_error": "In our tests on 54 crystals with direct gaps over 1.2 eV, it missed the refractive index measured below the gap by 3% on average, while Abbe numbers were about a quarter too high, and absorption near the edge was often only half the measured."}, "notes": ["The onsets share the error of HSE06's gap. In our tests on 35 oxides of early transition metals to which it gave over 4 eV, HSE06's gap was always wider than the measured one, mostly an edge of absorption, by 1.0 eV on average.", "Coordinates of k are in the reciprocal axes of the conventional cell.", "The remaining notes are on the crystal's structure and ground state.", "In our tests on thirteen oxides of pentavalent V, the gap in r²SCAN was from 13% narrower than the measured one to 30% wider, and more often wider."], "structure": {"cell": {"a": 8.68, "b": 5.67, "c": 7.754, "beta": 93.83}, "sites": [["Ba", "2a", 0, 0, 0], ["Sn", "2c", 0, 0, 0.5], ["V", "4i", 0.3736, 0, 0.7109], ["O", "4i", 0.2324, 0, 0.55], ["O", "4i", 0.3087, 0, 0.9066], ["O", "8j", 0.0158, 0.2444, 0.3065]], "relaxed_in": "r²SCAN", "starting_structure": "a calculated one, made by putting other elements into a structure from the Materials Project or the Crystallography Open Database and relaxing it with the learned potential PET-OMat"}, "values": {"refractive_index_at_long_wavelengths": 1.9, "electronic_permittivity": 3.59, "refractive_index_at_589_nm": 1.94, "refractive_index_at_589_nm_by_polarisation": {"along a": 1.9, "along b": 1.92, "along c": 2.0}, "birefringence_at_long_wavelengths": 0.093, "birefringence_at_589_nm": 0.099, "abbe_number": 29, "onset_of_direct_absorption_at_1_per_μm_eV": 5.12, "onset_above_band_gap_eV": 0.28, "onset_of_direct_absorption_at_10_per_μm_eV": 5.22, "direct_absorption_at_589_nm_per_μm": 0, "efficiency_of_an_ideal_solar_cell_0.5_μm_thick_by_direct_absorption_percent": 0.0}, "ground_state": {"method": "r²SCAN", "program": "dft", "energy_above_hull_meV_per_atom": 0, "magnetic_order": "none"}, "notes_on_the_results": {"notes": ["Every transition is moved up by 1.18 eV, which makes the least direct gap 5.12 eV, as in HSE06. The band gap in HSE06 is 4.84 eV, and without phonons nothing is absorbed between the two.", "The transition across r²SCAN's least direct gap, at a point near k = (1, 0.28, 0), is weak: its Kane energy 2|p|²/m is 0.41 eV, as a mean over polarisations. The first transition at that point whose mean Kane energy is 1 eV or more lies 2.25 eV higher. But absorption is strong just above that gap, so the transition across the least direct gap doesn't describe the edge.", "Some polarisation reaches 1 per μm at 5.12 eV, and at 5.28 eV all of them do, a spread of 0.15 eV. The first polarisation lies at 41° from a and the last at 43° from c, 88° apart.", "Up to 12 eV, the mean ε₂, smoothed, has peaks of 4.4 at 5.9 eV, 4.9 at 7.4 eV, 4.9 at 9.1 eV and 1.9 at 11.2 eV."]}, "run_times": {"this_property": ["HSE06 single point with band energies (12 atoms, 30 k-points, bands at 10 k-points): 18 s on 16 vCPUs (Intel Xeon).", "r²SCAN single point with independent-particle optics, 2 runs (12 atoms, 96 k-points): 17 s (1 k-point for the optics, 38 empty bands) and 2.8 min (55 empty bands) on 4 vCPUs (AMD EPYC).", "Together these used 17 vCPU-minutes."]}}